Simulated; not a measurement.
{"subject": "Diffusion of one Ga adatom on Ti(0001)", "series": ["Adatoms on Ti(0001), in which the adatom changes", "Ga adatoms on metals' close-packed faces, in which the substrate's metal changes"], "substrate": "The cell has Ti₆₄ and one adatom, in 11.60 × 11.60 Å at 60°, and is 22.2 Å high. It was cut from the hcp crystal (a = 2.901 Å in PBEsol, and r²SCAN+rVV10's c/a of 1.580), with close-packed rows along x, and its lowest 32 atoms are held. In PBEsol the slab's moments of over 0.3 μB are all parallel. The clean slab was relaxed in each semilocal method, also from one random shake, which found nothing lower by over 0.02 eV. No other reconstruction was tried, whatever the real face does.", "method": {"PBEsol": "Plane-wave PAW in the DFT code, with a cutoff of 420 eV (the middle of a smooth one), 3 × 3 k-points centred on Γ, Gaussian smearing of 0.15 eV extrapolated to zero, and a dipole correction. Spin is collinear, with a free moment. Each site and saddle is converged to 0.03 eV/Å on DFT's own forces, and each saddle's DFT curvature along its path is negative or nearly zero, unless a doubt says otherwise. Forces had an SCF tolerance of 1e-6 eV an atom, which is looser than the default. Each energy had the default, and the program's search for lower electronic states. In a magnetic slab that search keeps the order of the slab's moments.", "r²SCAN+rVV10": "Converged in the same way at its own lattice constant (+0.9%), with a cutoff of 450 eV. PBEsol's points didn't give its barriers, so it had a search of its own, from those paths.", "RPBE": "Converged in the same way at its own lattice constant (+2.3%), with a cutoff of 420 eV. Its points began at PBEsol's, and it had no search of its own for other sites or paths.", "search": "The learned potential PET-MAD-S v1.6.0, corrected to this case's 11 PBEsol points, proposed the structures. From 6 unlike places it found 1 site and traced 1 path between sites, and 6 exchanges with one surface atom, of which DFT followed the lowest if it came within about 0.6 eV of the hops. Every energy here is DFT's, but which sites a saddle joins, and the stability of each point in other directions, rest on that corrected potential. An exchange that DFT didn't follow can still end far below the adatom's lowest site.", "left_out": "The energies have no zero-point or thermal part, and no spin–orbit coupling. The cell is neutral, and the surface has no defects but those named."}, "known_errors": ["Against 87 measured barriers on flat faces, mostly of metals, r²SCAN+rVV10's median error is 26% (0.08 eV), more often too high than too low, which misses our mark of 20%. Between cases that share an adatom or a substrate and differ by over 0.1 eV, it has the right order in 169 of 186 pairs, with a mean error of 47% of the mean difference. The measurements have errors too, and those of different laboratories sometimes differ severalfold. On the 67 that all three have, the median errors are 25% in r²SCAN+rVV10, 26% in PBEsol and 19% in RPBE.", "Against 26 measured adsorption energies of metal atoms, nearly all on metals, r²SCAN+rVV10's median error is 26% (0.53 eV; always guessing the measured median gives 15%), and it binds too strongly in 21. That misses our mark of 10%.", "A harder search from other starts, begun on another potential, was made for 24 random cases of this sort. It changed none of 31 barriers by over 0.03 eV, and 2 more had a value in only one of the searches. Rearranged structures are only met by chance, and it met one over 0.1 eV below the usual search's lowest in 1 of those cases. In one its lowest site was 1.6 eV (20%) higher.", "In 15 random cases on flat metals, two more layers with a finer k-mesh and more vacuum changed barriers by a mean of 0.01 eV (2% of their mean size) and at most 0.03 eV, and adsorption energies by a mean of 0.04 eV (1% or less of their mean size) and at most 0.14 eV. In 1 case the larger cell gave no barrier. In one more the two cells' lowest sites were unlike structures, 2.8 eV apart.", "In 11 random cases on flat metals, a wider cell changed barriers by a mean of 0.01 eV (3% of their mean size) and at most 0.07 eV, and adsorption energies by a mean of 0.04 eV (1% of their mean size) and at most 0.11 eV. In one more the two cells' lowest sites were unlike structures, 1.1 eV apart."], "meanings": "An adsorption energy is from the clean slab and the free atom, and is negative where the atom binds. A barrier for hopping is the highest saddle on the lowest route that was found from the adatom's lowest site to a copy of it, less that site's energy. A structure counts as rearranged, and not as a site, if an atom of the slab has left its place, or if the adatom lies over 2 Å below where it would touch the slab from above (by covalent radii).", "doubts": ["Some of these results are doubtful; see the notes after them."], "energies_eV": {"barrier for hopping, in the easiest direction": {"PBEsol": 0.085, "r²SCAN+rVV10": 0.061, "RPBE": 0.117}, "adsorption energy": {"PBEsol": -3.661, "r²SCAN+rVV10": -3.408, "RPBE": -2.895}}, "agreement_between_methods": ["The barrier for hopping spans 0.056 eV among these 3 methods, or 64% of their mean size.", "The adsorption energy spans 0.766 eV among these 3 methods, or 23% of their mean size.", "They agree on the sign of each energy that more than one of them gives."], "rates_per_second": {"about": "At 25, 100, 250 and 400 °C, for crossing one copy of that saddle from the site that its barrier counts from, by transition-state theory with no tunnelling or recrossing. Every method takes PBEsol's prefactors, which treat the adatom alone, on a held slab, as a quantum harmonic oscillator. The prefactors haven't been checked against measurements, and an error of 0.1 eV in a barrier changes a rate 49-fold at 25 °C and 5.6-fold at 400 °C.", "hopping, in the easiest direction": {"prefactor": "3.1e12, 3.1e12, 3.1e12, 3.1e12 (from vibrations of 2.5, 2.5 and 4.7 THz at the site, and 1.9 and 4.9 THz across the saddle)", "note": "The barrier is under 3 kT from 25 °C in r²SCAN+rVV10, and from 100 °C in PBEsol, and from 250 °C in RPBE. The motion is then no longer by separate hops, and the rate is only a scale.", "PBEsol": "1.1e11, 2.2e11, 4.7e11, 7.1e11", "r²SCAN+rVV10": "2.9e11, 4.6e11, 7.9e11, 1.1e12", "RPBE": "3.2e10, 8.1e10, 2.3e11, 4.1e11", "fastest_over_slowest": "8.8, 5.7, 3.5, 2.6"}}, "routes_in_PBEsol": {"barrier for hopping, in the easiest direction": "Routes of this height span the whole plane. On the corrected potential one of them has 1 move, of 2.9 Å, and advances by (1.4, 2.5) Å."}, "sites_and_saddles_in_PBEsol": {"lowest site": {"place": "an hcp hollow (above an atom of the second layer)", "nearest_neighbours_A": "1 Ti at 2.60, 2 Ti at 2.61", "height_over_the_clean_slab's_outermost_atom_A": 1.91, "most_displaced_atom_of_the_slab": "Ti, by 0.12 Å", "adatom's_Hirshfeld_moment_muB_along_the_top_layer's": -0.01, "change_in_the_work_function_eV": -0.02, "atoms_around_the_adatom_A": "Ga 0.00 0.00 0.00; Ti 1.43 -0.83 -2.01; Ti -0.02 1.67 -2.00; Ti -1.46 -0.83 -2.00; Ti 2.87 1.67 -1.80; Ti -0.02 -3.32 -1.80; Ti -2.90 1.67 -1.80; Ti -0.02 0.01 -4.17"}, "saddle of the hop": {"energy_over_the_lowest_site_eV": 0.085, "place": "0.5 Å from an fcc hollow (above no atom of the second layer)", "nearest_neighbours_A": "1 Ti at 2.49, 1 Ti at 2.73, 1 Ti at 2.74", "height_over_the_clean_slab's_outermost_atom_A": 1.91, "most_displaced_atom_of_the_slab": "Ti, by 0.29 Å", "adatom's_Hirshfeld_moment_muB_along_the_top_layer's": 0.0, "change_in_the_work_function_eV": -0.03, "adatom's_rough_share_of_the_motion_along_the_path": 0.83, "atoms_around_the_adatom_A": "Ga 0.00 0.00 0.00; Ti -1.00 0.57 -2.20; Ti 1.87 0.58 -1.91; Ti 0.43 -1.92 -1.90; Ti 0.46 2.96 -1.79; Ti -2.34 -1.89 -1.79"}}, "in_the_other_searches": {"r²SCAN+rVV10": {"lowest site": {"place": "an hcp hollow (above an atom of the second layer)", "nearest_neighbours_A": "1 Ti at 2.60, 2 Ti at 2.61", "size_of_the_adatom's_moment_muB": 0.33}, "saddle of the easiest hop": {"place": "0.5 Å from the site atop an atom", "nearest_neighbours_A": "1 Ti at 2.39", "size_of_the_adatom's_moment_muB": 0.16}}}, "clean_surface": {"work_function_eV": {"PBEsol": 4.47, "r²SCAN+rVV10": 4.04, "RPBE": 4.0}, "top_layer's_d_band_centre_from_the_Fermi_level_eV": {"PBEsol": {"Ti": 1.05}}, "largest_Hirshfeld_moment_of_an_atom_muB": {"PBEsol": 0.77, "r²SCAN+rVV10": 1.68, "RPBE": 1.19}}, "free_atom": {"moment_muB": {"PBEsol": 1.0, "r²SCAN+rVV10": 1.0, "RPBE": 1.0}}, "notes_on_the_results": {"doubts": ["For the lowest site, saddle of the hop and clean slab, the program warned in PBEsol that it couldn't confirm the electronic state as the lowest."]}, "run_times": ["r²SCAN+rVV10 relaxation of a bulk metal in the DFT code (2 atoms): 12 s on 8 vCPUs (AMD EPYC).", "r²SCAN+rVV10 relaxation of a clean slab (64 atoms): 1,138 s on 16 vCPUs (AMD EPYC).", "PBEsol relaxation of a bulk metal in the DFT code (2 atoms): 9 s on 8 vCPUs (AMD EPYC).", "PBEsol relaxation of a clean slab, 2 runs (64 atoms): 132 to 874 s each on 16 vCPUs (AMD EPYC).", "search for sites and paths on the learned potential PET-MAD-S v1.6.0 (65 atoms): 286 s on 8 vCPUs (Intel Xeon).", "PBEsol single points that steer the search in the DFT code, 4 runs (65 atoms): 15 to 18 s each on one H100.", "search for sites and paths on the learned potential PET-MAD-S v1.6.0, corrected to the DFT points so far, 7 runs (65 atoms): 67 to 584 s each on 8 vCPUs (AMD EPYC, Intel Xeon).", "PBEsol points that settle a minimum, and its search for lower states, in the DFT code (65 atoms): 72 s on one H100.", "PBEsol points that settle a saddle, and its search for lower states, in the DFT code (65 atoms): 91 s on one H100.", "PBEsol single point of a clean slab, with the search for lower states, in the DFT code (64 atoms): 888 s on 16 vCPUs (AMD EPYC).", "PBEsol states of a free atom in the DFT code (1 atoms): 41 s on 8 vCPUs (AMD EPYC).", "PBEsol single points for the adatom's vibrations in the DFT code, 2 runs (65 atoms): 26 to 33 s each on one H100.", "r²SCAN+rVV10 single point of a clean slab, with the search for lower states, in the DFT code (64 atoms): 332 s on 16 vCPUs (AMD EPYC).", "r²SCAN+rVV10 states of a free atom in the DFT code (1 atoms): 423 s on 8 vCPUs (Intel Xeon).", "r²SCAN+rVV10 points that settle a minimum, and its search for lower states, in the DFT code (65 atoms): 57 s on one H100.", "r²SCAN+rVV10 points that settle a saddle, and its search for lower states, in the DFT code, 2 runs (65 atoms): 74 to 96 s each on one H100.", "r²SCAN+rVV10 single points that steer the search in the DFT code (65 atoms): 15 s on one H100.", "RPBE relaxation of a bulk metal in the DFT code (2 atoms): 9 s on 8 vCPUs (AMD EPYC).", "RPBE relaxation of a clean slab, 2 runs (64 atoms): 93 to 278 s each on 16 vCPUs (AMD EPYC).", "RPBE single point of a clean slab, with the search for lower states, in the DFT code (64 atoms): 273 s on 16 vCPUs (AMD EPYC).", "RPBE states of a free atom in the DFT code (1 atoms): 42 s on 8 vCPUs (AMD EPYC).", "RPBE points that settle a minimum, and its search for lower states, in the DFT code (65 atoms): 45 s on one H100.", "RPBE points that settle a saddle, and its search for lower states, in the DFT code (65 atoms): 62 s on one H100."]}